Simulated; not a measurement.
{"formula": "KCuTiSe3", "space_group": "P2_1/m", "property": "band gap", "method": {"name": "HSE06, without phonons or spin–orbit coupling, but for the values that name the coupling", "program": "dft", "known_error": "In our tests on nine compounds of Cu with an early transition metal, HSE06 was usually too wide, by 0.3 eV on average, and in two such oxides of Ag it was within 0.25."}, "notes": ["HSE06's band edges were sought on its k-mesh, at points where the ground state's bands lie at or near their edges, and where its own levels pointed to a narrower gap. So a place that symmetry doesn't fix is usually taken from those bands, and is only rough.", "The change that spin–orbit coupling makes to the gap is from HSE06 made self-consistent with it.", "Coordinates of k are in the reciprocal axes of the conventional cell."], "values": {"band_gap_eV": 0.72, "gap_type": "indirect", "valence_top_at": "Γ", "conduction_bottom_at": "zone-boundary point k = (0, 0, 0.5)", "least_direct_gap_eV": 0.81, "least_direct_gap_at": "near k = (0.01, 0, −0.08)", "band_gap_with_spin_orbit_eV": 0.69, "least_direct_gap_with_spin_orbit_eV": 0.77}, "structure": {"cell": {"a": 8.529, "b": 3.775, "c": 9.456, "beta": 112.44}, "sites": [["K", "2e", 0.2319, 0.25, 0.2593], ["Cu", "2e", 0.0807, 0.25, 0.6006], ["Ti", "2e", 0.6903, 0.25, 0.1653], ["Se", "2e", 0.116, 0.25, 0.8629], ["Se", "2e", 0.5322, 0.25, 0.8623], ["Se", "2e", 0.7659, 0.25, 0.4478]], "relaxed_in": "r²SCAN", "starting_structure": "a calculated one from the Alexandria database"}, "ground_state": {"method": "r²SCAN", "program": "dft", "energy_above_hull_meV_per_atom": 6, "band_gap_eV": 0.19, "magnetic_order": "none"}, "run_times": {"this_property": ["HSE06 single point with band energies, 4 runs (12 atoms): from 12 s (18 k-points, bands at 4 k-points) to 41 s (18 k-points, bands at 10 k-points) on 16 vCPUs, summing to 1.8 min.", "HSE06 single point, 2 runs (12 atoms): 28 s (18 k-points) and 31 s (70 k-points) on 16 vCPUs.", "r²SCAN+SOC single point with band energies (12 atoms, 48 k-points, with a search for the band edges over many further k-points): 32 s on 16 vCPUs (Intel Xeon).", "HSE06+SOC single point with band energies, 3 runs (12 atoms, 18 k-points): from 2.6 min (bands at 11 k-points) to 4.0 min (bands at 10 k-points) on 32 vCPUs (Intel Xeon), summing to 9.3 min.", "Together these used 5.9 vCPU-hours."]}}